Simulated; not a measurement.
{"material": "amorphous Hf₆₆Zr₂₆La₈ oxide", "family": "amorphous high-κ oxides", "design": {"base": "Hf", "second": "La", "second_percent": 8, "third": "Zr", "third_percent": 26, "fourth": null, "fourth_percent": 0, "nitrogen": 0}, "nominal_atomic_percent": {"Hf": 22.3, "La": 2.7, "O": 66.22, "Zr": 8.78}, "method": "One cell of this glass, which learned potentials quenched from the melt and DFT then relaxed. One cell's values scatter about the glass's. Springs kept the hot anions from pairing. So fast a quench leaves more disorder than a real glass has, and the composition may really crystallise or unmix. VASP then calculated the cells in r²SCAN+rVV10 at one k-point, without spin. A cell counts as relaxed if no force is over 0.15 eV/Å. A learned potential proposes how the ions follow a strain or a field, and directions in which it slides are pinned. That can leave one cell's modulus a fifth too high. The moduli are Voigt's averages, an upper bound. Neighbours are counted within 1.32 times the cation's usual distance to its three nearest anions, and their means are over the cations. The mean bond length averages each kind of bond's median. The formation energy is from the elements' crystals and molecules, whose runs had their own cutoff and k-meshes, with no correction. The electrons' responses are plain r²SCAN's. The spectrum is of independent electrons on a finer mesh, with the empty bands raised by HSE06's shift. Tauc's line is fitted where α is 30,000 to 200,000 per cm, and no gap is given where it ends well below the cells' lowest transitions. The index is at 633 nm, from ε∞ in a finite field, with that spectrum's dispersion.", "check_against_measurements": {"summary": "Against measurements on dense films and bulk glasses of oxides and oxynitrides, this method's mean error, and its root-mean-square error in a change, were: density 1% low and 5% (45 cases); Young's modulus 18% low and 21% (29 cases); index 1% high and 3% (34 cases); dielectric constant κ 3% low and 37% (76 cases); Tauc gap 13% low and 23% (31 cases, and 1 with no value). Over amorphous materials of all sorts, they were 1% high and 2% for 50 bond lengths, and 1% high and 13% for 53 coordination numbers. No formation energy or thermal conductivity was compared.", "properties": {"density": {"bar": "met", "least_change_taken_as_resolved": "12%"}, "Young's modulus": {"bar": "missed, with an error in a change of 21% (23% among films), against a bar of 11% and 64% for predicting no change", "least_change_taken_as_resolved": "26%"}, "refractive index": {"bar": "missed, with an error in a change of 4.1% among films, against a bar of 3.5% and 19% for predicting no change", "least_change_taken_as_resolved": "7%"}, "dielectric constant κ": {"bar": "missed, with an error in a change of 37% (45% among films), against a bar of 15% and 90% for predicting no change", "least_change_taken_as_resolved": "57%"}, "Tauc gap": {"bar": "missed, with an error in a change of 23%, against a bar of 9% and 39% for predicting no change", "least_change_taken_as_resolved": "26%"}, "mean bond length": {"bar": "missed, with an error in a change of 2.7% among films, against a bar of 2% and 22% for predicting no change", "least_change_taken_as_resolved": "4%"}, "mean coordination number": {"bar": "missed, with an error in a change of 13% (15% among films), against a bar of 10% and 69% for predicting no change", "least_change_taken_as_resolved": "17%"}}}, "atoms_in_the_cell": {"Hf": 22, "La": 2, "O": 65, "Zr": 9}, "density_g_per_cm3": 8.014, "youngs_modulus_gpa": 140.908, "mean_coordination": 6.303, "mean_bond_length_angstrom": 2.132, "formation_energy_ev_per_atom": -3.728, "bulk_modulus_gpa": 131.421, "shear_modulus_gpa": 53.321, "failures": [], "structure_from_the_learned_potential": {"cubic_cell_side_angstrom": 10.803, "positions_angstrom": {"Hf": [[10.634, 5.386, 3.855], [3.848, 8.369, 0.715], [1.766, 2.824, 0.928], [0.122, 7.911, 5.839], [2.154, 0.189, 9.382], [5.004, 7.392, 6.682], [3.014, 9.946, 6.013], [4.931, 2.612, 6.284], [6.83, 7.012, 9.762], [8.031, 8.565, 4.131], [10.477, 0.191, 7.586], [0.677, 6.101, 0.753], [7.417, 2.96, 8.401], [4.454, 3.345, 2.674], [0.82, 9.671, 2.544], [10.551, 5.348, 8.45], [10.233, 8.876, 10.405], [4.865, 1.831, 10.65], [9.799, 1.208, 10.639], [2.909, 6.874, 4.056], [7.198, 9.959, 0.017], [2.137, 7.749, 8.801]], "La": [[4.863, 10.404, 3.184], [3.922, 5.021, 9.68]], "O": [[9.626, 9.58, 3.38], [4.077, 7.007, 8.464], [4.451, 9.204, 7.313], [4.512, 0.583, 6.153], [6.455, 0.747, 9.882], [6.946, 7.816, 5.79], [1.887, 0.189, 7.348], [9.926, 9.52, 6.355], [2.784, 1.335, 0.143], [2.532, 6.963, 0.018], [9.047, 1.712, 7.643], [8.445, 2.661, 10.175], [2.738, 9.589, 1.867], [5.363, 6.824, 0.327], [6.562, 6.334, 7.85], [0.71, 9.463, 8.905], [1.224, 6.041, 5.279], [0.162, 8.061, 1.346], [5.166, 1.503, 1.834], [4.109, 5.233, 3.298], [5.495, 9.632, 0.985], [1.343, 8.439, 4.176], [0.475, 1.378, 9.254], [4.064, 0.909, 8.911], [6.419, 9.039, 9.108], [4.067, 8.439, 4.969], [7.204, 10.416, 3.849], [9.126, 10.411, 9.456], [2.983, 2.928, 5.407], [2.487, 2.735, 2.765], [0.17, 1.336, 5.921], [1.811, 5.755, 8.2], [8.444, 1.974, 4.832], [10.12, 4.942, 10.345], [5.737, 3.29, 9.523], [4.001, 3.527, 0.715], [8.457, 0.271, 1.201], [0.236, 7.128, 9.646], [4.226, 7.591, 2.591], [8.302, 8.148, 10.656], [7.521, 5.348, 10.528], [6.413, 1.567, 7.341], [8.984, 4.564, 5.024], [7.114, 7.799, 2.632], [0.307, 10.488, 0.577], [8.794, 4.382, 7.728], [6.352, 4.294, 2.164], [3.764, 6.036, 5.789], [0.217, 0.822, 3.094], [1.782, 4.522, 0.002], [0.362, 3.541, 4.457], [6.684, 3.894, 6.424], [0.522, 3.878, 7.214], [3.151, 9.28, 9.811], [10.606, 2.659, 0.983], [1.88, 8.285, 6.836], [1.471, 5.964, 2.684], [9.822, 5.365, 2.019], [2.644, 0.127, 4.277], [6.786, 5.629, 4.358], [9.497, 7.063, 4.553], [3.88, 3.849, 7.577], [8.379, 2.771, 2.453], [5.519, 2.65, 4.304], [9.751, 6.694, 7.138]], "Zr": [[8.673, 4.123, 0.802], [2.336, 4.588, 6.478], [7.852, 5.892, 6.243], [9.758, 2.961, 6.161], [8.863, 0.765, 3.223], [5.841, 6.261, 2.554], [1.496, 1.816, 4.402], [5.56, 10.701, 8.08], [7.337, 3.608, 4.034]]}}, "structure_relaxed_by_dft": {"cubic_cell_side_angstrom": 10.792, "positions_angstrom": {"Hf": [[10.62, 5.373, 3.86], [3.843, 8.366, 0.704], [1.775, 2.81, 0.93], [0.13, 7.906, 5.817], [2.16, 0.186, 9.356], [4.999, 7.383, 6.677], [3.017, 9.932, 6.018], [4.934, 2.619, 6.267], [6.812, 7.011, 9.737], [8.027, 8.562, 4.137], [10.449, 0.185, 7.587], [0.671, 6.088, 0.762], [7.411, 2.97, 8.424], [4.454, 3.345, 2.657], [0.815, 9.669, 2.54], [10.54, 5.332, 8.45], [10.221, 8.859, 10.403], [4.862, 1.793, 10.639], [9.797, 1.215, 10.639], [2.917, 6.861, 4.043], [7.206, 9.957, 10.787], [2.13, 7.737, 8.796]], "La": [[4.865, 10.36, 3.196], [3.902, 5.002, 9.672]], "O": [[9.628, 9.57, 3.391], [4.085, 6.999, 8.464], [4.443, 9.195, 7.308], [4.536, 0.569, 6.119], [6.473, 0.757, 9.842], [6.942, 7.829, 5.793], [1.879, 0.19, 7.326], [9.893, 9.491, 6.37], [2.777, 1.311, 0.14], [2.522, 6.958, 0.022], [9.022, 1.708, 7.659], [8.421, 2.65, 10.186], [2.729, 9.573, 1.855], [5.356, 6.82, 0.332], [6.557, 6.331, 7.829], [0.71, 9.454, 8.901], [1.218, 6.039, 5.278], [0.167, 8.05, 1.347], [5.159, 1.499, 1.842], [4.109, 5.242, 3.268], [5.47, 9.658, 0.938], [1.34, 8.419, 4.162], [0.469, 1.364, 9.241], [4.076, 0.877, 8.893], [6.436, 9.029, 9.071], [4.053, 8.428, 4.969], [7.205, 10.414, 3.883], [9.113, 10.399, 9.457], [2.979, 2.921, 5.408], [2.489, 2.727, 2.771], [0.142, 1.308, 5.912], [1.813, 5.743, 8.192], [8.431, 1.99, 4.838], [10.098, 4.927, 10.343], [5.714, 3.277, 9.528], [3.971, 3.488, 0.707], [8.451, 0.258, 1.206], [0.229, 7.113, 9.636], [4.237, 7.616, 2.593], [8.29, 8.135, 10.637], [7.508, 5.337, 10.478], [6.396, 1.609, 7.337], [8.987, 4.566, 5.023], [7.082, 7.85, 2.624], [0.301, 10.478, 0.585], [8.783, 4.382, 7.727], [6.351, 4.295, 2.157], [3.76, 6.024, 5.774], [0.22, 0.833, 3.08], [1.77, 4.512, 10.787], [0.371, 3.538, 4.471], [6.683, 3.905, 6.38], [0.517, 3.859, 7.222], [3.148, 9.262, 9.785], [10.594, 2.662, 0.994], [1.875, 8.274, 6.833], [1.471, 5.95, 2.685], [9.807, 5.358, 2.028], [2.632, 0.114, 4.274], [6.804, 5.658, 4.334], [9.477, 7.052, 4.551], [3.882, 3.85, 7.563], [8.355, 2.756, 2.455], [5.506, 2.662, 4.293], [9.764, 6.679, 7.124]], "Zr": [[8.645, 4.121, 0.815], [2.324, 4.579, 6.474], [7.866, 5.902, 6.236], [9.739, 2.952, 6.168], [8.851, 0.771, 3.228], [5.842, 6.274, 2.528], [1.493, 1.807, 4.409], [5.589, 10.688, 8.034], [7.323, 3.62, 4.044]]}}, "run_times": ["melt and quench on the learned potential PET-MAD-S 1.6 (with VASP's single points, to correct its pressure), 6 runs (98 to 100 atoms): 7,912 to 17,747 s each on 4 vCPUs (AMD EPYC).", "r²SCAN+rVV10 relaxation in VASP, 6 runs (98 to 100 atoms): 315 to 3,295 s each on 16 vCPUs (AMD EPYC, Intel Xeon).", "r²SCAN response to a field in VASP, 4 runs (98 to 100 atoms): 1,465 to 4,091 s each on 16 vCPUs (AMD EPYC, Intel Xeon).", "r²SCAN+rVV10 force constants in VASP, 4 runs (98 to 100 atoms): 646 to 1,693 s each on 16 vCPUs (AMD EPYC).", "r²SCAN+rVV10 elastic constants in VASP, 6 runs (98 to 100 atoms): 1,091 to 2,172 s each on 16 vCPUs (AMD EPYC).", "HSE06 levels in VASP, 4 runs (98 to 100 atoms): 316 to 483 s each on 16 vCPUs (AMD EPYC, Intel Xeon).", "r²SCAN optical spectrum in VASP, 4 runs (98 to 100 atoms): 586 to 1,483 s each on 16 vCPUs (AMD EPYC, Intel Xeon)."]}